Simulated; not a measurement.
{"formula": "Ho2Si2O7", "space_group": "Pnma", "property": "phonon spectrum", "method": {"name": "harmonic phonons by finite displacements in r²SCAN", "program": "Our DFT code for the forces and phonopy 4.13 for the interpolation, with our own scripts for the force constants and sums", "known_error": "In our tests of r²SCAN on insulators without moments, the highest optical frequency at Γ, without any longitudinal shift, was typically 1.3% from the measured one (91 crystals) and the entropy at 298 K 1.2% (62), with nine in ten within about 6 and 4%, but one soft polar mode was 30% too low."}, "notes": ["The force constants are from frozen waves at 8 distinct wavevectors, on a superlattice that is at least 10 Å across.", "The LO–TO splitting is from Born charges and ε∞ found by perturbation theory in our DFT code with r²SCAN.", "The optical frequencies at Γ are without the shift of the longitudinal modes.", "The sums over the modes are given whether or not the crystal survives to each temperature, and leave out anharmonicity and thermal expansion.", "The sums also lack the part of the 4f electrons that are held in the core.", "An instability between the calculated wavevectors could be missed, as could a weak one to a uniform strain.", "The Debye temperature is that of a Debye spectrum with the same mean frequency, and can lie far from the usual one, which rests on the sound waves.", "The dispersion's lines are in the reciprocal axes of the conventional cell, and run from Γ up to the wave that doubles the primitive cell. A point with * is interpolated, which is least sure for the lowest branches, and can make a real mode imaginary. At ζ = 0 the longitudinal modes have their shift for that direction. Only the lowest and the highest modes are listed, and … stands for the rest.", "Wavevectors q are in the reciprocal axes of the conventional cell.", "Our tests of these vibrations against measurement had no crystal with a partly filled 4f shell in the core.", "The remaining notes are on the crystal's structure and ground state.", "Ho is calculated as trivalent, with its 4f electrons held in the core, so their moment and levels are left out. Its PAW file is pslibrary's, regenerated with an added f projector that was set by agreement with VASP.", "The gap in r²SCAN is usually too narrow, but the 4f levels that are left out, above all Pr's and Tb's, can really lie inside a wide gap, and make the real one narrower still."], "structure": {"cell": {"a": 13.592, "b": 8.091, "c": 5.014}, "sites": [["Ho", "8d", 0.1252, 0.0105, 0.1612], ["Si", "4c", 0.182, 0.25, 0.6216], ["Si", "4c", 0.4587, 0.25, 0.1248], ["O", "4c", 0.0799, 0.25, 0.4372], ["O", "4c", 0.1554, 0.25, 0.9339], ["O", "4c", 0.399, 0.25, 0.8464], ["O", "8d", 0.0481, 0.5799, 0.7918], ["O", "8d", 0.2335, 0.0846, 0.5092]], "relaxed_in": "r²SCAN", "starting_structure": "a calculated one from the Open Quantum Materials Database"}, "values": {"has_imaginary_modes": false, "highest_frequency_cm-1": 1078, "optical_frequencies_at_gamma_cm-1": [68, 71, 74, 80, 88, 92, 93, 103, 104, 116, 120, 121, 124, 125, 135, 137, 144, 152, 156, 159, 161, 167, 174, 186, 189, 190, 190, 190, 191, 194, 198, 198, 201, 201, 203, 219, 220, 226, 227, 233, 235, 238, 245, 245, 249, 252, 252, 254, 254, 263, 269, 275, 284, 305, 310, 317, 327, 330, 331, 349, 358, 371, 372, 378, 386, 387, 405, 408, 418, 423, 424, 426, 427, 429, 446, 450, 450, 468, 472, 474, 479, 489, 502, 506, 509, 520, 522, 525, 526, 529, 532, 548, 552, 558, 585, 593, 608, 628, 631, 647, 657, 842, 846, 855, 871, 905, 910, 910, 911, 956, 956, 956, 958, 959, 960, 962, 968, 978, 983, 985, 988, 1011, 1015, 1018, 1021, 1027, 1028, 1052, 1053], "highest_longitudinal_frequency_at_gamma_cm-1": 1078, "frequencies_at_zone_boundary_cm-1": {"q = (1/2, 0, 0)": [40, 40, 42, 42, 67, 67, 85, 85, 95, 95, 96, 96, 112, 112, 119, 119, 137, 137, 141, 141, 159, 159, 160, 160, 175, 175, 182, 182, 191, 191, 193, 193, 194, 194, 200, 200, 213, 213, 223, 223, 225, 225, 241, 241, 246, 246, 246, 246, 252, 252, 255, 255, 266, 266, 281, 281, 312, 312, 320, 320, 324, 324, 356, 356, 373, 373, 380, 380, 395, 395, 411, 411, 432, 432, 432, 432, 441, 441, 446, 446, 465, 465, 479, 479, 507, 507, 513, 513, 521, 521, 527, 527, 529, 529, 569, 569, 578, 578, 604, 604, 631, 631, 654, 654, 850, 850, 877, 877, 908, 908, 911, 911, 956, 956, 958, 958, 959, 959, 964, 964, 984, 984, 990, 990, 1014, 1014, 1025, 1025, 1041, 1041, 1053, 1053], "q = (0, 0, 1/2)": [56, 56, 81, 81, 83, 83, 98, 98, 106, 106, 108, 108, 109, 109, 123, 123, 130, 130, 132, 132, 138, 138, 157, 157, 163, 163, 184, 184, 187, 187, 192, 192, 194, 194, 205, 205, 210, 210, 222, 222, 230, 230, 235, 235, 248, 248, 253, 253, 267, 267, 270, 270, 273, 273, 291, 291, 302, 302, 313, 313, 315, 315, 325, 325, 364, 364, 373, 373, 400, 400, 417, 417, 419, 419, 429, 429, 431, 431, 449, 449, 470, 470, 496, 496, 500, 500, 516, 516, 523, 523, 527, 527, 541, 541, 542, 542, 547, 547, 605, 605, 628, 628, 629, 629, 841, 841, 847, 847, 914, 914, 917, 917, 965, 965, 968, 968, 974, 974, 974, 974, 980, 980, 1002, 1002, 1010, 1010, 1023, 1023, 1042, 1042, 1058, 1058], "q = (1/2, 0, 1/2)": [57, 57, 81, 81, 86, 86, 97, 97, 102, 102, 105, 105, 110, 110, 124, 124, 130, 130, 134, 134, 147, 147, 150, 150, 163, 163, 183, 183, 189, 189, 192, 192, 193, 193, 204, 204, 216, 216, 219, 219, 228, 228, 238, 238, 245, 245, 252, 252, 269, 269, 270, 270, 272, 272, 290, 290, 304, 304, 312, 312, 312, 312, 326, 326, 364, 364, 373, 373, 408, 408, 415, 415, 418, 418, 419, 419, 438, 438, 448, 448, 470, 470, 495, 495, 500, 500, 515, 515, 525, 525, 531, 531, 540, 540, 540, 540, 548, 548, 605, 605, 628, 628, 629, 629, 842, 842, 846, 846, 914, 914, 917, 917, 966, 966, 969, 969, 971, 971, 973, 973, 981, 981, 1002, 1002, 1010, 1010, 1023, 1023, 1041, 1041, 1060, 1060], "q = (0, 1/2, 0)": [66, 66, 78, 78, 82, 82, 89, 89, 99, 99, 100, 100, 116, 116, 121, 121, 130, 130, 133, 133, 148, 148, 148, 148, 165, 165, 170, 170, 189, 189, 194, 194, 199, 199, 203, 203, 214, 214, 219, 219, 224, 224, 226, 226, 238, 238, 247, 247, 252, 252, 264, 264, 295, 295, 304, 304, 317, 317, 318, 318, 326, 326, 330, 330, 372, 372, 382, 382, 407, 407, 409, 409, 420, 420, 432, 432, 445, 445, 451, 451, 472, 472, 482, 482, 495, 495, 504, 504, 516, 516, 529, 529, 532, 532, 540, 540, 598, 598, 601, 601, 640, 640, 641, 641, 844, 844, 855, 855, 906, 906, 908, 908, 953, 953, 958, 958, 972, 972, 975, 975, 986, 986, 994, 994, 1017, 1017, 1023, 1023, 1043, 1043, 1060, 1060], "q = (1/2, 1/2, 0)": [72, 72, 72, 72, 82, 82, 82, 82, 101, 101, 101, 101, 122, 122, 122, 122, 130, 130, 130, 130, 145, 145, 145, 145, 167, 167, 167, 167, 196, 196, 196, 196, 201, 201, 201, 201, 215, 215, 215, 215, 225, 225, 225, 225, 248, 248, 248, 248, 252, 252, 252, 252, 302, 302, 302, 302, 313, 313, 313, 313, 328, 328, 328, 328, 378, 378, 378, 378, 406, 406, 406, 406, 435, 435, 435, 435, 442, 442, 442, 442, 479, 479, 479, 479, 500, 500, 500, 500, 522, 522, 522, 522, 536, 536, 536, 536, 601, 601, 601, 601, 640, 640, 640, 640, 850, 850, 850, 850, 907, 907, 907, 907, 955, 955, 955, 955, 973, 973, 973, 973, 988, 988, 988, 988, 1022, 1022, 1022, 1022, 1049, 1049, 1049, 1049], "q = (1/2, 1/2, 1/2)": [80, 80, 80, 80, 96, 96, 96, 96, 109, 109, 109, 109, 115, 115, 115, 115, 130, 130, 130, 130, 138, 138, 138, 138, 177, 177, 177, 177, 189, 189, 189, 189, 200, 200, 200, 200, 218, 218, 218, 218, 232, 232, 232, 232, 247, 247, 247, 247, 266, 266, 266, 266, 295, 295, 295, 295, 306, 306, 306, 306, 321, 321, 321, 321, 371, 371, 371, 371, 398, 398, 398, 398, 423, 423, 423, 423, 443, 443, 443, 443, 490, 490, 490, 490, 506, 506, 506, 506, 527, 527, 527, 527, 535, 535, 535, 535, 580, 580, 580, 580, 629, 629, 629, 629, 844, 844, 844, 844, 914, 914, 914, 914, 966, 966, 966, 966, 975, 975, 975, 975, 992, 992, 992, 992, 1025, 1025, 1025, 1025, 1039, 1039, 1039, 1039], "q = (0, 1/2, 1/2)": [80, 80, 84, 84, 92, 92, 98, 98, 102, 102, 105, 105, 116, 116, 123, 123, 128, 128, 132, 132, 138, 138, 139, 139, 176, 176, 180, 180, 185, 185, 192, 192, 194, 194, 203, 203, 212, 212, 227, 227, 229, 229, 230, 230, 245, 245, 253, 253, 263, 263, 268, 268, 292, 292, 298, 298, 305, 305, 308, 308, 318, 318, 324, 324, 369, 369, 371, 371, 389, 389, 409, 409, 419, 419, 431, 431, 432, 432, 447, 447, 481, 481, 497, 497, 505, 505, 507, 507, 521, 521, 530, 530, 535, 535, 536, 536, 576, 576, 585, 585, 627, 627, 630, 630, 842, 842, 846, 846, 913, 913, 914, 914, 963, 963, 970, 970, 972, 972, 979, 979, 985, 985, 1000, 1000, 1022, 1022, 1028, 1028, 1033, 1033, 1042, 1042]}, "dispersion_cm-1": {"(ζ, 0, 0)": {"ζ = 0": [0, 0, 0, 69, 71, 74, 80, 87, 92, 93, 103, 104, 116, 120, 121, 124, 125, "…", 1021, 1028, 1052, 1053, 1054], "ζ = 1/4*": [21, 22, 34, 59, 60, 81, 87, 87, 88, 93, 98, 109, 109, 115, 119, 119, "…", 1027, 1029, 1050, 1052, 1053], "ζ = 1/2": [40, 40, 42, 42, 67, 67, 85, 85, 95, 95, 96, 96, 112, 112, 119, 119, 137, 137, 141, 141, 159, 159, 160, 160, 175, 175, 182, 182, 191, 191, "…", 990, 990, 1014, 1014, 1025, 1025, 1041, 1041, 1053, 1053]}, "(0, ζ, 0)": {"ζ = 0": [0, 0, 0, 68, 71, 74, 80, 87, 92, 93, 103, 104, 116, 120, 121, 124, 125, "…", 1027, 1028, 1052, 1053, 1064], "ζ = 1/4*": [36, 43, 62, 75, 76, 83, 84, 86, 95, 97, 97, 99, 111, 119, 120, 121, "…", 1025, 1034, 1049, 1055, 1063], "ζ = 1/2": [66, 66, 78, 78, 82, 82, 89, 89, 99, 99, 100, 100, 116, 116, 121, 121, 130, 130, 133, 133, 148, 148, 148, 148, 165, 165, 170, 170, 189, 189, "…", 994, 994, 1017, 1017, 1023, 1023, 1043, 1043, 1060, 1060]}, "(0, 0, ζ)": {"ζ = 0": [0, 0, 0, 68, 71, 74, 80, 87, 92, 93, 103, 104, 116, 120, 121, 124, 125, "…", 1027, 1028, 1051, 1053, 1078], "ζ = 1/4*": [56, 63, 77, 78, 80, 81, 85, 93, 96, 97, 100, 107, 112, 116, 119, "…", 1032, 1036, 1036, 1048, 1072], "ζ = 1/2": [56, 56, 81, 81, 83, 83, 98, 98, 106, 106, 108, 108, 109, 109, 123, 123, 130, 130, 132, 132, 138, 138, 157, 157, 163, 163, 184, 184, 187, 187, "…", 1002, 1002, 1010, 1010, 1023, 1023, 1042, 1042, 1058, 1058]}}, "density_of_states": {"bin_width_cm-1": 100, "percent_of_modes": [7, 18, 17, 10, 12, 11, 4, 0, 3, 12, 6]}, "mean_frequency_cm-1": 448, "mean_frequency_by_element_cm-1": {"Ho": 134, "Si": 597, "O": 494}, "debye_temperature_of_the_mean_frequency_K": 859, "widest_gap_cm-1": 182, "branch_groups": [{"branches": 80, "range_cm-1": [0, 453], "kinetic_energy_percent": {"O": 59, "Ho": 30, "Si": 12}}, {"branches": 20, "range_cm-1": [464, 614], "kinetic_energy_percent": {"O": 78, "Si": 21}}, {"branches": 4, "range_cm-1": [625, 657], "kinetic_energy_percent": {"O": 51, "Si": 48}}, {"branches": 4, "range_cm-1": [839, 883], "kinetic_energy_percent": {"O": 88, "Si": 12}}, {"branches": 4, "range_cm-1": [905, 919], "kinetic_energy_percent": {"O": 83, "Si": 16}}, {"branches": 20, "range_cm-1": [953, 1078], "kinetic_energy_percent": {"O": 63, "Si": 37}}], "zero_point_energy_meV_per_atom": 83.2, "vibrational_free_energy_meV_per_atom": {"50 K": 83, "100 K": 82, "200 K": 73, "298 K": 59, "600 K": -20, "1000 K": -176}, "vibrational_entropy_J_per_K_mol_atoms": {"50 K": 1.2, "100 K": 4.4, "200 K": 11.5, "298 K": 17.6, "600 K": 31.4, "1000 K": 43.2}, "isochoric_heat_capacity_J_per_K_mol_atoms": {"50 K": 2.7, "100 K": 7.2, "200 K": 13.4, "298 K": 17.1, "600 K": 22.0, "1000 K": 23.8}, "isochoric_specific_heat_at_298_K_J_per_g_K": 0.378, "mean_on_site_force_constant_N_per_m": {"Ho": 229, "Si": 754, "O": 307}, "rms_displacement_along_one_axis_at_298_K_Å": {"Ho": 0.065, "Si": 0.062, "O": 0.082}, "rms_displacement_along_one_axis_at_0_K_Å": {"Ho": 0.03, "Si": 0.04, "O": 0.056}, "rms_displacement_by_axis_at_298_K_Å": {"Ho": {"a": 0.064, "b": 0.062, "c": 0.07}, "Si": {"a": 0.063, "b": 0.064, "c": 0.06}, "O": {"a": 0.083, "b": 0.082, "c": 0.081}}}, "ground_state": {"method": "r²SCAN", "program": "our DFT code", "energy_above_hull_meV_per_atom": 8, "magnetic_order_without_4f_moments": "none"}, "notes_on_the_results": {"notes": ["The zone's boundary is listed only where a wave doubles the cell. The softest mode there has 69% of its kinetic energy on Ho, 20% on O and 10% on Si, and moves the atoms mostly along c.", "The remaining notes are on the crystal's structure and ground state.", "The crystal lies 8 meV per atom above another structure of this formula, one built by analogy with a form of Er₂Si₂O₇, in space group C2/m."]}, "run_times": {"this_property": ["Our DFT code, r²SCAN single point (44 atoms, 32 k-points): 48 s on 4 vCPUs (AMD EPYC).", "Our DFT code, r²SCAN single point, 163 runs: from 19 s (44 atoms, 32 k-points) to 1.7 min (88 atoms, 16 k-points) on 16 vCPUs, summing to 1.7 h.", "Our DFT code, r²SCAN DFPT permittivity and Born charges with their ground state (44 atoms, 24 k-points): 4.0 min on 16 vCPUs (AMD EPYC).", "phonopy, phonon spectrum and thermal properties from given force constants (44 atoms): 10 s on 4 vCPUs (AMD EPYC).", "phonopy, phonon density of states from given force constants (44 atoms): 4 s on 4 vCPUs (AMD EPYC).", "phonopy, phonon dispersion from given force constants (44 atoms): 3 s on 4 vCPUs (AMD EPYC).", "Together these used 29 vCPU-hours."]}}